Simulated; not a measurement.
{"formula": "CoIrSn4", "space_group": "P4/mmm", "property": "orbital make-up of the electronic states", "method": {"name": "r²SCAN, with Löwdin's projections of the states", "program": "our DFT code", "known_error": "In our tests on 61 crystals, our DFT code and VASP agreed within 0.05 eV on a centre and 1 point on a share nine times in ten, but another choice of orbitals often changes a share by 10 to 60% of itself, and typically moves a centre by 0.1 eV, or by 0.3 for an early metal's d and 0.7 for a metal's p."}, "notes": ["Our DFT code projects the states on free atoms' orbitals, made orthogonal by Löwdin's method, and our own script averages over energy, so counts and shares are approximate.", "A shell's centre is the mean energy of the middle 80% of its filled states, over all its element's atoms, and its marks are the means around their 10% and 90% points. Its count includes its share of the bonds, so a formally empty shell has one too.", "Energies are from the Fermi level, and states are counted down to −12 eV, or −17 for Sn 5s and Sn 5p. A shell may have gaps between its marks, so its centre is a mean and needn't be a level. Weight in a distant band can pull a mark far out, and the centre too.", "Densities of states are of both spins, and are converged to about 5%, except beside narrow peaks and in dips. Those at the Fermi level are averaged over about 0.1 eV, so beside a steep edge they take in its tail.", "The rest of the states lies in shells that aren't named, such as most elements' outer s, or in no orbital, as between the atoms. Most metals' empty p shells aren't projected on, so their neighbours' counts and shares take in part of that weight.", "These states are calculated without spin–orbit coupling, which would split Ir 5d and Sn 5p.", "The remaining notes are on the crystal's structure and ground state.", "r²SCAN puts the magnetic metals Cr, Fe and Co too low in energy beside many of their compounds, so one that has been made can seem unstable, most of all where that element is among its competing phases. r²SCAN puts grey tin, the reference for Sn, about 0.1 eV per atom too far below white tin, the metal (against the real difference in Mehl et al., arXiv:2010.07168). So a metal's formation energy can be about 0.1 eV too high for each Sn atom, as our fit to measured intermetallics also finds, with a wide scatter. That changes its energy above the hull only where elemental Sn is a competing phase."], "structure": {"cell": {"a": 4.413, "c": 6.301}, "sites": [["Co", "1a", 0, 0, 0], ["Ir", "1d", 0.5, 0.5, 0.5], ["Sn", "4i", 0, 0.5, 0.24]], "relaxed_in": "r²SCAN", "starting_structure": "a calculated one from the Open Quantum Materials Database"}, "values": {"filled_shells": {"Co 3d": {"electrons_per_atom": 8.1, "centre_eV": -1.26, "lower_mark_eV": -2.8, "upper_mark_eV": -0.5}, "Ir 5d": {"electrons_per_atom": 8.3, "centre_eV": -2.77, "lower_mark_eV": -5.1, "upper_mark_eV": -1.2}, "Sn 5s": {"electrons_per_atom": 1.4, "centre_eV": -7.73, "lower_mark_eV": -10.5, "upper_mark_eV": -2.9}, "Sn 5p": {"electrons_per_atom": 2.6, "centre_eV": -3.78, "lower_mark_eV": -8.3, "upper_mark_eV": -0.7}}, "states_at_the_fermi_level_per_eV_per_atom": 0.4, "mean_states_per_eV_per_atom_in_ranges_from_the_fermi_level": {"−1.5 to 0 eV": 1.03, "−0.3 to 0 eV": 0.55, "0 to 0.3 eV": 0.36, "0 to 1.5 eV": 0.32}, "shares_at_the_fermi_level_percent": {"Sn 5p": 43, "Co 3d": 32, "Ir 5d": 12, "Sn 5s": 7, "the rest": 6}, "states_at_the_fermi_level_per_eV_per_atom_of_its_element": {"Co 3d": 0.77, "Ir 5d": 0.29, "Sn 5s": 0.042, "Sn 5p": 0.26}}, "ground_state": {"method": "r²SCAN", "program": "our DFT code", "energy_above_hull_meV_per_atom": 41, "magnetic_order": "none"}, "notes_on_the_results": {"notes": ["Within 1.5 eV of the Fermi level the density of states, per eV and atom and averaged over about 0.1 eV, is highest (1.61) at −1.15 eV. It stays above half of that from −1.93 to −0.33 eV, which reaches beyond those 1.5 eV. Within 1.5 eV of the Fermi level it is lowest (0.23) at +0.70 eV."]}, "run_times": {"this_property": ["Our DFT code, r²SCAN single point with density of states (6 atoms, 384 k-points, 2,475-point k-mesh for the density of states): 26 s on 4 vCPUs (Intel Xeon)."]}}